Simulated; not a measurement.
{"formula": "Ce4Mo4Al7C3", "space_group": "P-1", "property": "relaxed structure and formation energy", "method": {"name": "r²SCAN", "program": "dft", "known_error": "On alloys and other crystals with few anions or none in our tests, it missed measured formation enthalpies by 0.05 eV per atom and volumes by 1.5% on average."}, "notes": ["A learned potential took the relaxation's first steps, and DFT finished it. No distortion of lower symmetry was looked for, except any that an order of spins or orbitals brings, so the crystal may be unstable against one.", "The hull is built from a list of measured and predicted phases of these elements, in the same method. Most of those were relaxed by a learned potential and then loosely by DFT, which in a few left the potential's cell as it was.", "In our tests the cohesive energies of 22 transition metals missed by 0.4 eV per atom on average, and a compound carries its elements' errors in proportion.", "The states at the Fermi level are averaged over about 0.1 eV.", "A label such as Ce1 counts that element's sites, in the structure's order.", "r²SCAN leaves the 4f electron of trivalent Ce at the Fermi level, which can make an insulator a metal. A partly filled 4f shell has several states in r²SCAN, and a calculation can end in one that is up to 0.1 eV per atom above the lowest.", "r²SCAN can give a metal moments that are too large, or that the real one lacks, and can choose the wrong order.", "The moment on Ce is the spin alone, without the orbital moment, which opposes the spin and is usually larger."], "caution": "Some of these results are doubtful; see the notes after them.", "structure": {"cell": {"a": 5.556, "b": 5.592, "c": 11.664, "alpha": 81.25, "beta": 85.92, "gamma": 60.23}, "sites": [["Ce", "2i", 0.3336, 0.3515, 0.9608], ["Ce", "2i", 0.3414, 0.4529, 0.6476], ["Mo", "2i", 0.0104, 0.8558, 0.4076], ["Mo", "2i", 0.3284, 0.2087, 0.4136], ["Al", "1a", 0, 0, 0], ["Al", "2i", 0.1657, 0.1015, 0.209], ["Al", "2i", 0.1672, 0.5921, 0.2074], ["Al", "2i", 0.3378, 0.9041, 0.791], ["C", "1g", 0, 0.5, 0.5], ["C", "2i", 0.3257, 0.8458, 0.5003]], "relaxed_in": "r²SCAN", "before_relaxation": {"source": "a calculated one from the Open Quantum Materials Database", "space_group": "P-1", "cell": {"a": 5.654, "b": 5.687, "c": 11.839, "alpha": 81, "beta": 85.85, "gamma": 60.38}, "sites": [["Ce", "2i", 0.3327, 0.349, 0.9591], ["Ce", "2i", 0.3404, 0.451, 0.6499], ["Mo", "2i", 0.0123, 0.851, 0.4102], ["Mo", "2i", 0.33, 0.2102, 0.4146], ["Al", "1a", 0, 0, 0], ["Al", "2i", 0.1674, 0.1029, 0.21], ["Al", "2i", 0.1684, 0.5925, 0.2076], ["Al", "2i", 0.3376, 0.9033, 0.7904], ["C", "1g", 0, 0.5, 0.5], ["C", "2i", 0.3204, 0.8575, 0.4999]]}}, "values": {"formation_energy_eV_per_atom": -0.434, "energy_above_hull_meV_per_atom": 0, "cohesive_energy_eV_per_atom": 5.23, "band_gap_eV": 0.0, "states_at_fermi_level_per_eV_per_atom": 0.76, "unenhanced_sommerfeld_coefficient_mJ_per_K2_per_mol_of_atoms": 1.79, "density_g_per_cm3": 6.24, "volume_Å3_per_atom": 17.27, "magnetic_order": "ferromagnetic", "kind_of_order_is_decided_in_this_method": false, "net_moment_μB_per_formula_unit": 2.54, "dimensions_of_bonding": 3, "is_polar": false, "nearest_neighbours_Å": {"Mo–C": 2.07, "Ce–C": 2.54, "Al–Al": 2.74, "Ce–Al": 3.2}, "neighbours": {"Ce1": "12 Al at 3.24 to 3.44 Å and 4 Ce at 3.28 to 3.61 Å", "Ce2": "3 C (2 at 2.54 and 1 at 2.56 Å), 8 Mo at 3.19 to 3.38 Å, 6 Al at 3.20 to 3.29 Å and 2 Ce at 3.61 and 3.84 Å", "Mo1": "3 C (1 at 2.10 and 2 at 2.14 Å), 3 Al (1 at 2.81, 1 at 2.82 and 1 at 2.83 Å), 5 Mo at 2.81 to 3.29 Å and 4 Ce (1 at 3.19, 1 at 3.32 and 2 at 3.33 Å)", "Mo2": "3 C (1 at 2.07, 1 at 2.10 and 1 at 2.13 Å), 5 Mo at 2.80 to 3.29 Å, 3 Al (1 at 2.83 and 2 at 2.86 Å) and 4 Ce at 3.21 to 3.38 Å", "Al1": "6 Al (2 at 2.89, 2 at 2.91 and 2 at 2.92 Å) and 6 Ce (4 at 3.24 and 2 at 3.28 Å) [icosahedron]", "Al2, Al3 and Al4": "5 Al at 2.74 to 2.92 Å, 2 Mo at 2.81 to 2.86 Å and 5 Ce at 3.20 to 3.44 Å", "C1 and C2": "4 Mo at 2.07 to 2.14 Å and 2 Ce at 2.54 to 2.56 Å [CMo₄Ce₂ octahedron, angles 82 to 102°]"}, "lowest_mixture_of_other_formulas": [{"formula": "CeAl2", "space_group": "Fd-3m", "share_of_atoms": 0.542, "formation_energy_eV_per_atom": -0.521, "structure_is_from": "the Materials Project"}, {"formula": "CeMo4C4", "space_group": "I4/m", "share_of_atoms": 0.375, "formation_energy_eV_per_atom": -0.281, "structure_is_by_analogy": true}, {"formula": "Mo3Al", "space_group": "Pm-3n", "share_of_atoms": 0.069, "formation_energy_eV_per_atom": -0.257, "structure_is_from": "the Materials Project"}, {"formula": "Mo3Al8", "space_group": "C2/m", "share_of_atoms": 0.015, "formation_energy_eV_per_atom": -0.372, "structure_is_from": "the Materials Project"}], "energy_above_that_mixture_meV_per_atom": -24}, "notes_on_the_results": {"notes": ["Through its 3 C, Ce2 shares edges with 1 Ce and 2 Mo, and corners with 1 Ce (Ce–C–Ce 180°) and 8 Mo. Through its 3 C, each Mo shares edges with 1 Ce and 2 Mo, and corners with 4 Ce and 5 Mo (Mo–C–Mo 96 to 180°). That count leaves out Al.", "The formation energy is relative to fcc Ce, bcc Mo, fcc Al and graphite.", "Another structure of this formula, one from OQMD in space group C222_1, is level with the crystal, and has nearly the same volume.", "The magnetic order is undecided, since the lowest states are too close to rank with confidence."]}, "run_times": {"relaxation_and_ground_state": ["The learned potential PET-MAD, first guess at the structure, which DFT may not use (18 atoms): 13 s on 4 vCPUs (AMD EPYC).", "r²SCAN single point, 26 runs: from 55 s (18 atoms, 140 k-points, light settings) to 31 min (72 atoms, 42 k-points, spin-polarised, light settings) on 16 vCPUs (AMD EPYC), summing to 2.7 h.", "r²SCAN single point, 2 runs (spin-polarised): 12 min (18 atoms, 360 k-points) and 73 min (36 atoms, 180 k-points) on 32 vCPUs.", "r²SCAN relaxation (18 atoms, 147 k-points, spin-polarised, 8 steps): 11 min on 16 vCPUs (AMD EPYC).", "r²SCAN single point, with its SCF unconverged (36 atoms, 180 k-points, spin-polarised): 30 min on 16 vCPUs (AMD EPYC).", "r²SCAN single point with band energies (18 atoms, 360 k-points, bands at 394 k-points, spin-polarised): 11 min on 16 vCPUs (AMD EPYC).", "Together these used 102 vCPU-hours."]}}